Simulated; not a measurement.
{"formula": "Sn3PSe2", "space_group": "I4/mmm", "property": "Bader charges", "method": {"name": "r²SCAN+rVV10, with Bader's analysis of the density", "program": "our DFT code", "known_error": "In our tests on over 100 crystals, our DFT code's and VASP's mean charges of an element differed by 0.01 e in the median, and by about 0.3 e at most, in perchlorates, where our DFT code's match a calculation with all the electrons."}, "notes": ["A Bader charge is not an oxidation state: in a salt it's usually smaller, and in an alloy it also counts how the atoms share the space.", "Our own script averages the atoms' charges, and gives any maximum of the density on a bond between two like atoms of a non-metal or metalloid to those atoms.", "Electrons between the atoms, as in an electride, count as an atom's unless the density has a maximum there.", "The values leave out spin–orbit coupling."], "structure": {"cell": {"a": 4.098, "c": 17.762}, "sites": [["Sn", "2a", 0, 0, 0], ["Sn", "4e", 0, 0, 0.3444], ["P", "2b", 0, 0, 0.5], ["Se", "4e", 0, 0, 0.1656]], "relaxed_in": "r²SCAN+rVV10", "starting_structure": "a calculated one from the Alexandria database"}, "values": {"mean_charges_e": {"Sn": 0.9, "P": -0.95, "Se": -0.88}, "mean_basin_volumes_Å3": {"Sn": 22.2, "P": 25.6, "Se": 28.5}}, "ground_state": {"method": "r²SCAN+rVV10", "program": "our DFT code", "energy_above_hull_meV_per_atom": 79, "magnetic_order": "none"}, "run_times": {"this_property": ["Our DFT code, r²SCAN+rVV10 single point with Bader charges (6 atoms, 576 k-points): 13 s on 4 vCPUs (AMD EPYC)."]}}